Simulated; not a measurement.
{"formula": "YMg2Zn", "space_group": "F-43m", "property": "orbital make-up of the electronic states", "method": {"name": "r²SCAN, with Löwdin's projections of the states", "program": "our DFT code", "known_error": "In our tests on 61 crystals, our DFT code and VASP agreed within 0.05 eV on a centre and 1 point on a share nine times in ten, but another choice of orbitals often changes a share by 10 to 60% of itself, and typically moves a centre by 0.1 eV, or by 0.3 for an early metal's d and 0.7 for a metal's p."}, "notes": ["Our DFT code projects the states on free atoms' orbitals, made orthogonal by Löwdin's method, and our own script averages over energy, so counts and shares are approximate.", "A shell's centre is the mean energy of the middle 80% of its filled states, over all its element's atoms, and its marks are the means around their 10% and 90% points. Its count includes its share of the bonds, so a formally empty shell has one too.", "In our tests against measurement (in arXiv:1505.05245 and arXiv:2007.11150), r²SCAN put the d states of Zn and Cd 1.6 to 3.2 eV too high.", "Energies are from the Fermi level, and states are counted down to −17 eV. A shell may have gaps between its marks, so its centre is a mean and needn't be a level. Weight in a distant band can pull a mark far out, and the centre too.", "Densities of states are of both spins, and are converged to about 5%, except beside narrow peaks and in dips. Those at the Fermi level are averaged over about 0.1 eV, so beside a steep edge they take in its tail.", "The d shell of Y is wide enough to take in part of the neighbours' states, so its weight in the filled states and at the Fermi level can be too high."], "caution": "Some of these results are doubtful; see the notes after them.", "values": {"filled_shells": {"Y 4d": {"electrons_per_atom": 3.2, "centre_eV": -1.78, "lower_mark_eV": -4.1, "upper_mark_eV": -0.5}, "Zn 3d": {"electrons_per_atom": 10.0, "centre_eV": -7.33, "lower_mark_eV": -7.4, "upper_mark_eV": -7.3}}, "states_at_the_fermi_level_per_eV_per_atom": 0.39, "mean_states_per_eV_per_atom_in_ranges_from_the_fermi_level": {"−1.5 to 0 eV": 0.51, "−0.3 to 0 eV": 0.33, "0 to 0.3 eV": 0.5, "0 to 1.5 eV": 0.47}, "shares_at_the_fermi_level_percent": {"Y 4d": 56, "Zn 3d": 1, "the rest": 44}, "states_at_the_fermi_level_per_eV_per_atom_of_its_element": {"Y 4d": 0.88, "Zn 3d": 0.011}}, "structure": {"cell": {"a": 7.024}, "sites": [["Y", "4a", 0, 0, 0], ["Mg", "4b", 0.5, 0.5, 0.5], ["Mg", "4c", 0.25, 0.25, 0.25], ["Zn", "4d", 0.75, 0.75, 0.75]], "relaxed_in": "r²SCAN", "starting_structure": "a calculated one from the Open Quantum Materials Database"}, "ground_state": {"method": "r²SCAN", "program": "our DFT code", "energy_above_hull_meV_per_atom": 53, "magnetic_order": "none"}, "notes_on_the_results": {"notes": ["Within 1.5 eV of the Fermi level the density of states, per eV and atom and averaged over about 0.1 eV, is highest (1.13) at −1.05 eV. It stays above half of that from −1.33 to −0.83 eV. Within 1.5 eV of the Fermi level it is lowest (0.18) at +0.60 eV.", "The rest of the states lies in shells that aren't named, such as most elements' outer s, or in no orbital, as between the atoms. At the Fermi level it is so large that the named shells are a poor description. Most metals' empty p shells aren't projected on, so their neighbours' counts and shares take in part of that weight."]}, "run_times": {"this_property": ["Our DFT code, r²SCAN single point with density of states (4 atoms, 9×9×9 k-mesh, 16×16×16 k-mesh for the density of states): 20 s on 4 vCPUs (Intel Xeon)."]}}